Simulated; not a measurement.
{"material": "amorphous SiO₂/largely crystalline HfO₂ with an oxide layer of 75% Sn and 25% Mo", "family": "dipole layers between amorphous silica and largely crystalline hafnia", "design": {"dopant": "Sn", "codopant": "Mo", "share": 25}, "added_cations_1e14_per_cm2": {"Mo": 1.81, "Sn": 5.44}, "method": "Learned potentials made this structure. NEP89 quenched the two films, and PET-MAD relaxed them, and then, with every mass set to 25 u, melted the middle of the stack at 5000 K, held it at 3200 K for 4.5 ps, cooled it to 1400 K in 9 ps and then to 100 K, and relaxed it. r²SCAN at 500 eV (PAW, Γ point, dipole correction) then relaxed it for up to 12 steps, towards 0.12 eV/Å. Atoms tagged 0 stayed where the potentials put them, and those tagged 2 moved as one body. The undoped stacks' and crystalline oxides' values were calculated beforehand in the DFT code, with the same PAW files. A threshold shift is the vacuum step of a blank, which is the same stack with a layer of HfO₂, less this stack's.", "check_against_measurements": "This method missed its check: for six elements, differences between mean shifts were 0.32 V off, where 0.25 was allowed and predicting no change gives 0.44. That supports a large change's direction, and not its size. The other quantities are unchecked. No measured shift was compared for Mo. No measured shift was compared for Sn.", "limits": "There is no silicon channel, gate metal or fixed charge, and the layer was put at the interface by hand. The potentials have no explicit long-range electrostatics. PET-MAD's energies favour large dipoles more than r²SCAN's do, so it probably exaggerates differences between layers. The slab's free faces can set its gap. The melt's height is fixed by an assumed volume for each oxide, which the added thickness mostly repeats.", "note": "This is one small glass. Its step scatters from glass to glass by 0.6 to 1.2 V, depending on the layer, so only the mean of many is a prediction. A state's shares are as the DFT code divides it among the atoms, and another division would give other shares.", "zero_of_the_shifts": "The blank only adds HfO₂ to HfO₂, which should shift nothing, yet its vacuum step lies 0.26 ± 0.05 V from that of the stack with no layer, for an unknown cause. So the zero of these shifts is unsure by about that much, and those from the blank were mostly more negative than the measured ones. This layer's mean shift is negative from the blank and positive from the stack with no layer, so the calculation doesn't show which way it moves a threshold.", "threshold_shift_of_all_cells_V": {"mean": -0.128, "standard_error": 0.074, "cells": 120, "mean_from_the_stack_with_no_layer": 0.146}, "r2SCAN": {"vacuum_step_hafnia_less_silica_eV": -1.735, "slab_gap_eV": 3.076, "highest_filled_state_shares": {"O": 0.96, "Si": 0.0, "Hf": 0.02, "Sn": 0.01, "Mo": 0.01}, "lowest_empty_state_shares": {"O": 0.45, "Si": 0.0, "Hf": 0.02, "Sn": 0.18, "Mo": 0.35}, "threshold_shift_V": 0.506, "largest_force_left_eV_per_angstrom": 0.062, "dopants": {"Mo": {"effective_coordination_number": 3.98, "oxygen_bond_angstrom": 1.802, "share_of_its_oxygens_on_Si": 0.0, "share_of_its_oxygens_on_Hf": 0.38}, "Sn": {"effective_coordination_number": 5.32, "oxygen_bond_angstrom": 2.04, "share_of_its_oxygens_on_Si": 0.04, "share_of_its_oxygens_on_Hf": 0.77}}, "Si_O_Si_bridges": 47, "oxygens_on_one_Si": 2, "O_O_bonds": 0}, "structure_from_the_learned_potentials": {"cell_angstrom": [10.5, 10.5, 30.0], "elements": "O Si O O Si Si O O O O O Si O Si O Si O O Si O O O O Si Si O Si O Si O Si O O O Si Si O O Si O O O Si O Si O Si Si Si O O O Si Si O O O Si O O O O O O O Si O O O O O O O O O Hf Hf O O O O O O O O Hf O O O O O O O Hf O O O O O O Hf Hf O O O O Hf O Hf Hf O O O Hf Hf O O O O Hf O O O Hf O Hf O O O Hf Hf Hf O Hf O Hf O Hf Hf Hf Hf O O Hf O O O O O O O O O O O O O Sn O Sn O O Mo Sn Sn Sn O O Sn Mo", "tags": "10000011001001100010110110111100101010111001000100110000111000100000101021221112222212211222121221111221111112211112122111212222222222111122111111111111111111111111111111", "positions_angstrom": [[8.412, 9.449, 9.723], [5.124, 1.172, 6.324], [5.323, 3.706, 8.662], [8.865, 1.651, 6.027], [7.66, 2.62, 6.546], [10.136, 1.412, 6.997], [7.61, 1.388, 12.438], [3.589, 0.508, 10.494], [8.237, 4.099, 6.293], [4.528, 6.225, 8.668], [0.172, 8.548, 12.564], [8.641, 9.618, 8.154], [7.549, 8.554, 5.302], [3.369, 1.043, 12.02], [2.887, 2.604, 12.061], [0.167, 6.698, 8.688], [8.772, 8.165, 7.452], [3.753, 8.69, 9.129], [2.787, 9.97, 9.538], [9.89, 0.076, 7.875], [9.758, 4.408, 10.204], [4.89, 1.059, 12.638], [0.75, 8.021, 7.892], [9.311, 7.636, 12.772], [0.88, 9.9, 11.96], [2.434, 0.303, 8.188], [7.268, 8.752, 10.646], [8.096, 7.951, 11.742], [2.216, 3.622, 10.987], [3.314, 4.295, 10.034], [5.025, 7.752, 8.712], [9.002, 6.321, 5.483], [6.103, 1.852, 10.392], [10.246, 2.674, 8.025], [9.158, 1.718, 12.035], [6.013, 2.256, 8.859], [10.212, 0.5, 12.196], [3.163, 4.462, 7.264], [10.188, 2.94, 9.639], [1.38, 4.853, 11.65], [6.34, 9.871, 11.323], [3.552, 1.296, 5.944], [1.809, 5.321, 6.962], [2.24, 0.043, 12.685], [9.44, 5.14, 6.512], [1.423, 5.681, 8.515], [2.34, 0.419, 6.578], [10.457, 5.496, 11.194], [8.935, 7.883, 5.843], [7.305, 10.165, 7.429], [1.436, 9.602, 10.423], [9.618, 3.033, 12.874], [4.047, 4.688, 8.656], [1.264, 8.144, 6.342], [5.156, 1.198, 7.962], [0.493, 4.634, 6.242], [6.26, 7.843, 9.764], [6.234, 0.925, 11.713], [9.171, 1.96, 10.418], [9.471, 5.82, 7.989], [0.996, 1.225, 6.172], [10.416, 8.448, 5.439], [9.673, 6.051, 12.488], [2.024, 6.709, 6.096], [6.22, 2.295, 5.834], [6.49, 9.203, 6.381], [7.465, 2.416, 8.15], [5.609, 8.139, 7.236], [10.489, 6.868, 10.264], [2.268, 9.375, 6.055], [1.215, 2.685, 10.121], [5.518, 10.246, 5.646], [4.45, 4.925, 24.648], [0.177, 6.175, 18.764], [6.934, 10.174, 22.88], [8.409, 3.175, 24.267], [4.038, 6.677, 20.559], [5.358, 10.261, 18.846], [7.707, 0.994, 17.427], [1.684, 3.171, 22.881], [4.452, 8.423, 24.645], [6.931, 3.176, 22.885], [9.657, 3.183, 22.68], [4.452, 1.424, 24.645], [6.552, 8.012, 17.102], [5.819, 4.925, 23.175], [4.41, 10.176, 22.688], [3.031, 4.844, 20.837], [8.282, 1.485, 20.923], [1.684, 6.671, 22.884], [2.01, 1.419, 24.695], [9.704, 1.426, 24.633], [5.697, 3.091, 19.149], [0.571, 4.922, 23.167], [8.224, 2.977, 18.907], [7.264, 8.426, 24.696], [2.009, 4.919, 24.696], [0.373, 1.406, 21.072], [1.137, 1.853, 17.092], [5.548, 1.351, 21.028], [9.562, 10.301, 20.566], [0.574, 8.42, 23.164], [4.406, 6.677, 22.689], [7.942, 6.968, 19.507], [1.585, 4.693, 17.176], [10.236, 0.536, 18.797], [4.557, 6.64, 17.174], [0.224, 5.281, 14.848], [6.899, 1.371, 19.438], [0.574, 1.421, 23.164], [7.265, 1.424, 24.695], [7.857, 10.278, 14.583], [9.577, 4.053, 16.721], [6.644, 8.417, 19.084], [4.23, 3.121, 20.581], [2.01, 8.422, 24.695], [0.332, 3.169, 19.134], [6.933, 6.674, 22.885], [1.687, 10.172, 22.878], [9.584, 2.214, 17.441], [5.544, 6.305, 15.297], [3.018, 1.42, 20.768], [9.703, 4.927, 24.641], [9.458, 3.152, 20.622], [9.704, 8.423, 24.636], [8.41, 6.673, 24.268], [4.404, 3.18, 22.69], [9.657, 6.675, 22.679], [7.262, 4.924, 24.698], [3.155, 3.17, 24.274], [8.41, 10.173, 24.265], [5.822, 1.424, 23.173], [9.66, 10.175, 22.679], [3.157, 10.17, 24.271], [10.356, 8.442, 20.903], [1.659, 4.878, 19.294], [3.107, 6.195, 18.669], [9.645, 6.575, 20.464], [3.156, 6.67, 24.274], [5.822, 8.425, 23.173], [4.034, 10.081, 20.567], [2.911, 3.098, 18.857], [5.593, 8.488, 20.941], [7.507, 6.972, 15.638], [8.638, 7.719, 14.228], [1.239, 7.316, 16.279], [7.851, 9.894, 19.641], [8.345, 4.841, 20.689], [5.42, 6.716, 19.048], [5.568, 4.943, 20.98], [3.031, 8.378, 20.695], [6.316, 2.455, 14.993], [4.059, 4.464, 16.262], [2.763, 10.393, 18.757], [3.794, 1.523, 16.287], [7.672, 4.973, 14.752], [8.962, 1.964, 15.478], [6.849, 4.898, 19.339], [3.826, 8.387, 16.863], [9.311, 3.808, 14.677], [6.537, 5.188, 17.364], [0.365, 4.935, 21.037], [0.258, 5.977, 16.553], [5.958, 4.291, 15.627], [1.549, 1.426, 19.249], [4.038, 10.292, 17.189], [5.71, 10.414, 16.012], [9.096, 6.691, 16.768], [2.725, 3.062, 16.805], [7.144, 0.888, 15.622]]}, "structure_after_r2SCAN": {"cell_angstrom": [10.5, 10.5, 30.0], "elements": "O Si O O Si Si O O O O O Si O Si O Si O O Si O O O O Si Si O Si O Si O Si O O O Si Si O O Si O O O Si O Si O Si Si Si O O O Si Si O O O Si O O O O O O O Si O O O O O O O O O Hf Hf O O O O O O O O Hf O O O O O O O Hf O O O O O O Hf Hf O O O O Hf O Hf Hf O O O Hf Hf O O O O Hf O O O Hf O Hf O O O Hf Hf Hf O Hf O Hf O Hf Hf Hf Hf O O Hf O O O O O O O O O O O O O Sn O Sn O O Mo Sn Sn Sn O O Sn Mo", "tags": "10000011001001100010110110111100101010111001000100110000111000100000101021221112222212211222121221111221111112211112122111212222222222111122111111111111111111111111111111", "positions_angstrom": [[8.415, 9.415, 9.725], [5.124, 1.172, 6.324], [5.323, 3.706, 8.662], [8.865, 1.651, 6.027], [7.66, 2.62, 6.546], [10.136, 1.412, 6.997], [7.642, 1.335, 12.413], [3.584, 0.505, 10.479], [8.237, 4.099, 6.293], [4.528, 6.225, 8.668], [0.257, 8.447, 12.595], [8.641, 9.618, 8.154], [7.549, 8.554, 5.302], [3.373, 1.015, 12.004], [2.887, 2.576, 12.07], [0.167, 6.698, 8.688], [8.772, 8.165, 7.452], [3.753, 8.69, 9.129], [2.794, 9.957, 9.523], [9.89, 0.076, 7.875], [9.766, 4.372, 10.203], [4.896, 1.035, 12.624], [0.75, 8.021, 7.892], [9.375, 7.56, 12.786], [0.917, 9.797, 11.936], [2.434, 0.303, 8.188], [7.291, 8.714, 10.67], [8.135, 7.95, 11.803], [2.228, 3.589, 10.978], [3.321, 4.27, 10.03], [5.025, 7.752, 8.712], [9.002, 6.321, 5.483], [6.106, 1.828, 10.39], [10.246, 2.674, 8.025], [9.198, 1.588, 11.981], [6.013, 2.256, 8.859], [10.183, 0.318, 12.062], [3.163, 4.462, 7.264], [10.199, 2.909, 9.636], [1.398, 4.823, 11.635], [6.354, 9.834, 11.341], [3.552, 1.296, 5.944], [1.809, 5.321, 6.962], [2.241, 0.014, 12.669], [9.44, 5.14, 6.512], [1.423, 5.681, 8.515], [2.34, 0.419, 6.578], [10.479, 5.461, 11.174], [8.935, 7.883, 5.843], [7.305, 10.165, 7.429], [1.478, 9.514, 10.41], [9.81, 2.798, 12.867], [4.047, 4.688, 8.656], [1.264, 8.144, 6.342], [5.156, 1.198, 7.962], [0.493, 4.634, 6.242], [6.262, 7.826, 9.78], [6.25, 0.893, 11.703], [9.178, 1.918, 10.387], [9.471, 5.82, 7.989], [0.996, 1.225, 6.172], [10.416, 8.448, 5.439], [9.715, 5.981, 12.484], [2.024, 6.709, 6.096], [6.22, 2.295, 5.834], [6.49, 9.203, 6.381], [7.465, 2.416, 8.15], [5.609, 8.139, 7.236], [10.489, 6.845, 10.266], [2.268, 9.375, 6.055], [1.224, 2.649, 10.122], [5.518, 10.246, 5.646], [5.18, 4.327, 24.711], [0.872, 5.586, 18.802], [7.665, 9.576, 22.944], [9.14, 2.576, 24.33], [4.734, 6.088, 20.653], [6.117, 9.671, 18.902], [8.482, 0.385, 17.415], [2.415, 2.573, 22.945], [5.182, 7.825, 24.708], [7.662, 2.577, 22.948], [10.387, 2.584, 22.743], [5.183, 0.826, 24.708], [7.12, 7.418, 17.242], [6.55, 4.327, 23.238], [5.14, 9.578, 22.751], [3.747, 4.248, 20.896], [9.026, 0.873, 20.992], [2.415, 6.073, 22.947], [2.74, 0.821, 24.758], [10.435, 0.828, 24.697], [6.46, 2.52, 19.237], [1.301, 4.323, 23.23], [8.992, 2.317, 18.962], [7.994, 7.827, 24.759], [2.739, 4.32, 24.76], [1.112, 0.812, 21.129], [1.881, 1.272, 17.119], [6.29, 0.746, 21.071], [10.319, 9.699, 20.617], [1.304, 7.822, 23.227], [5.136, 6.078, 22.752], [8.677, 6.392, 19.568], [2.272, 4.108, 17.229], [10.997, -0.059, 18.85], [5.212, 6.139, 17.272], [0.86, 4.721, 14.86], [7.669, 0.764, 19.491], [1.305, 0.822, 23.227], [7.995, 0.825, 24.758], [8.513, 10.036, 14.347], [10.249, 3.512, 16.804], [7.36, 7.831, 19.212], [4.962, 2.538, 20.647], [2.74, 7.824, 24.758], [1.074, 2.568, 19.19], [7.664, 6.076, 22.948], [2.417, 9.573, 22.942], [10.328, 1.627, 17.472], [6.152, 5.779, 15.416], [3.747, 0.844, 20.847], [10.433, 4.328, 24.704], [10.193, 2.55, 20.675], [10.435, 7.824, 24.699], [9.141, 6.074, 24.331], [5.135, 2.581, 22.753], [10.387, 6.077, 22.742], [7.993, 4.326, 24.761], [3.885, 2.572, 24.337], [9.141, 9.574, 24.328], [6.552, 0.825, 23.236], [10.39, 9.576, 22.742], [3.887, 9.572, 24.334], [11.098, 7.839, 20.97], [2.373, 4.298, 19.341], [3.785, 5.662, 18.765], [10.373, 5.984, 20.514], [3.887, 6.072, 24.337], [6.553, 7.826, 23.236], [4.776, 9.525, 20.637], [3.644, 2.524, 18.92], [6.335, 7.91, 21.019], [8.112, 6.461, 15.759], [8.811, 7.511, 14.297], [2.002, 6.675, 16.313], [8.616, 9.292, 19.683], [9.065, 4.238, 20.699], [6.126, 6.101, 19.16], [6.29, 4.352, 21.067], [3.779, 7.82, 20.772], [7.014, 1.971, 15.134], [4.729, 3.92, 16.366], [3.55, 9.853, 18.816], [4.616, 0.999, 16.445], [8.298, 4.506, 14.863], [9.714, 1.447, 15.504], [7.532, 4.344, 19.408], [4.452, 7.86, 16.919], [9.902, 3.314, 14.764], [7.275, 4.613, 17.441], [1.081, 4.342, 21.088], [0.943, 5.4, 16.584], [6.597, 3.801, 15.715], [2.295, 0.838, 19.308], [4.838, 9.73, 17.241], [6.471, 9.796, 15.979], [9.827, 6.236, 16.736], [3.439, 2.49, 16.869], [7.84, 0.387, 15.618]]}, "run_times": ["melt and quench of 2 cells with the learned potential PET-MAD, 64 runs (170 atoms): 3,435 to 5,877 s each on 4 vCPUs (AMD EPYC, Intel Xeon).", "r²SCAN relaxation, 128 runs (170 atoms): 149 to 1,060 s each on 16 vCPUs (AMD EPYC, Intel Xeon).", "HSE06 single point, 3 runs (170 atoms): 478 to 799 s each on 16 vCPUs (AMD EPYC, Intel Xeon)."]}